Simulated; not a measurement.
{"formula": "AgZn2InTe4", "space_group": "I-42m", "property": "point defect", "of": {"defect": "N on Te's site"}, "method": {"name": "r²SCAN+rVV10 supercell at one k-point, searched from several starting structures in PBEsol, corrected for its size, and set against HSE06's band edges", "program": "VASP 6.6.1, with our DFT code for the band edges and the permittivity, and pydefect 0.10.1 for the correction", "known_error": "Twenty-four acceptors' levels were 0.26 eV from measured ones on average, and mostly too deep; formation energies were 0.5 eV off for Schottky and Frenkel pairs, nearly all in halides, and a like calculation of neutral oxygen vacancies was 0.8 eV off."}, "notes": ["Charges from +1 to −1 were calculated, in a supercell of 48 atoms whose images lie 11.7 Å apart. There, at one mean-value k-point, away from Γ, VASP relaxed ten defect structures with PBEsol, and then, with r²SCAN+rVV10, the best at each charge that the defect held. A relaxation stops, often at its first step in the second functional, once it is predicted to gain under 4 meV more in the first or 8 meV in the second, and that gain is counted. One that runs out of steps may have up to 50 meV left. The size correction (after Kumagai and Oba) uses a static permittivity of 11.1 to 11.4 by axis.", "N₂ is taken as no richer than at 1000 K and 1 bar, and all else is at 0 K.", "Only the nearest neighbours are listed, so longer bonds may be left out.", "The remaining notes are on the crystal's structure and ground state.", "r²SCAN+rVV10 puts Cu's and Ag's filled d levels too high, so such a compound's gap is typically 0.6 to 1.1 eV too narrow, and can close.", "With spin–orbit coupling a gap in r²SCAN+rVV10 is usually too narrow, so it needn't be nearer the real one than the gap without."], "caution": "Some of these results are doubtful; see the notes after them.", "values": {"host_band_gap_eV": 1.53, "stable_charges": [0, -1], "transition_levels": [{"charges": "0/-1", "above_valence_band_eV": 0.05, "below_conduction_band_eV": 1.48, "kind": "shallow acceptor"}], "formation_energy_with_fermi_level_at_valence_band_top_eV": {"0": 3.46, "-1": 3.51}, "formation_energy_with_fermi_level_in_mid_gap_eV": 2.74, "growth_for_these_energies": {"favours_the_defect": "most", "chemical_potentials_from_elements_at_0_K_eV": {"N": -1.03, "Te": -0.36}, "in_equilibrium_with": ["the phases into which the crystal would decompose, in its place", "elemental Ag", "N₂ gas at 1000 K and 1 bar", "solid ZnTe from the Materials Project", "solid AgInTe₂ from the Materials Project", "solid ZnIn₂Te₄ from the Materials Project"]}}, "structure": {"cell": {"a": 6.259, "c": 12.526}, "sites": [["Ag", "2a", 0, 0, 0], ["Zn", "4d", 0, 0.5, 0.25], ["In", "2b", 0, 0, 0.5], ["Te", "8i", 0.2472, 0.2472, 0.1335]], "relaxed_in": "r²SCAN+rVV10", "starting_structure": "a calculated one from the Materials Project"}, "ground_state": {"method": "r²SCAN+rVV10", "program": "our DFT code", "energy_above_hull_meV_per_atom": 10, "magnetic_order": "none"}, "notes_on_the_results": {"notes": ["Aligned by the mean electrostatic potential, HSE06's valence-band top lies 0.26 eV below r²SCAN+rVV10's, and its conduction-band bottom 0.20 eV above r²SCAN+rVV10's, whose gap is 1.07 eV with the supercell's settings. These values leave out spin–orbit coupling, which narrows the ground state's gap by 0.24 eV. Unless it is said below, a deep level stays put while those edges move, so its depth changes by that edge's shift.", "The level (0/−1) is shallow: no deeper state of its hole was found by a search that began in PBEsol, and a hydrogen-like model with a calculated band mass of 0.5 free-electron masses binds it by roughly 0.054 eV.", "At a charge of −1, it has 2 Zn at 1.96 Å, 1 In at 2.14 Å and 1 Ag at 2.26 Å, where Te had 2 Zn at 2.65 Å, 1 Ag at 2.75 Å and 1 In at 2.79 Å.", "These energies put the crystal 10 meV per atom above its competing phases of other formulas, which is within the functional's error, so it is taken as level with them, which narrows the chemical potentials' range or fixes them.", "With the Fermi level at the valence-band top, the formation energy is 4.78 eV at a charge of +1. By these runs that charge is never stable, and in a larger cell the defect may not keep it."]}, "run_times": {"this_property": ["Our DFT code, r²SCAN single point, 2 runs (8 atoms): 7 s (36 k-points) and 28 s (147 k-points) on 4 vCPUs.", "Our DFT code, r²SCAN single point with band energies, 2 runs (8 atoms, 36 k-points): 11 s (bands at 10 k-points) and 14 s (bands at 39 k-points) on 4 vCPUs (Intel Xeon 6975P-C).", "Our DFT code, HSE06 single point with band energies (8 atoms, 75 k-points, bands at 3 k-points): 88 s on 16 vCPUs (AMD EPYC).", "Our DFT code, r²SCAN single point with band energies (8 atoms, 75 k-points, bands at 4 k-points): 11 s on 4 vCPUs (AMD EPYC).", "Our DFT code, r²SCAN DFPT Γ-point phonons, permittivity and Born charges with their ground state (8 atoms, 5×5×5 k-mesh, 7×7×7 k-mesh for the density and further k-points of its own for the field's response): 1.7 min on 16 vCPUs (AMD EPYC).", "pydefect, finite-size charge corrections, 9 runs: 2 to 3 s each on 4 vCPUs (AMD EPYC), summing to 23 s.", "Its runs, timed or not, include those on the perfect crystal, and any on an element, but not those behind its hull of competing phases."]}}